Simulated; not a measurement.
{"formula": "RbNH2SO3", "space_group": "Pbca", "property": "orbital make-up of the electronic states", "method": {"name": "r²SCAN, with Löwdin's projections of the states", "program": "our DFT code", "known_error": "In our tests on 61 crystals, our DFT code and VASP agreed within 0.05 eV on a centre and 1 point on a share nine times in ten, but another choice of orbitals often changes a share by 10 to 60% of itself, and typically moves a centre by 0.1 eV, or by 0.3 for an early metal's d and 0.7 for a metal's p."}, "notes": ["Our DFT code projects the states on free atoms' orbitals, made orthogonal by Löwdin's method, and our own script averages over energy, so counts and shares are approximate.", "A shell's centre is the mean energy of the middle 80% of its filled states, over all its element's atoms, and its marks are the means around their 10% and 90% points. Its count includes its share of the bonds, so a formally empty shell has one too.", "What a shell has below the lowest energy that is counted, as in the 2s bands of N, O and F, is left out, so its count can be short.", "Energies are from the valence-band top, and states are counted down to −12 eV, or −17 for Rb 4p. A shell may have gaps between its marks, so its centre is a mean and needn't be a level. Weight in a distant band can pull a mark far out, and the centre too.", "The shares of the highest filled and the lowest empty state are means over any states that are degenerate with them. Those within 0.3 eV can differ, since a flatter band nearby can outweigh that state.", "These states are calculated without spin–orbit coupling, which would split Rb 4p.", "The remaining notes are on the crystal's structure and ground state.", "The gap in r²SCAN is typically 20 to 30% too narrow, by our tests."], "caution": "Some of these results are doubtful; see the notes after them.", "values": {"filled_shells": {"Rb 4p": {"electrons_per_atom": 6.0, "centre_eV": -8.32, "lower_mark_eV": -8.6, "upper_mark_eV": -7.9}, "N 2p": {"electrons_per_atom": 4.3, "centre_eV": -4.01, "lower_mark_eV": -8.2, "upper_mark_eV": -0.2}, "H 1s": {"electrons_per_atom": 0.5, "centre_eV": -6.78, "lower_mark_eV": -9.2, "upper_mark_eV": -3.6}, "S 3p": {"electrons_per_atom": 1.3, "centre_eV": -6.01, "lower_mark_eV": -8.0, "upper_mark_eV": -4.0}, "O 2p": {"electrons_per_atom": 4.9, "centre_eV": -2.49, "lower_mark_eV": -6.3, "upper_mark_eV": -0.2}}, "shares_within_0.3_eV_of_the_valence_band_top_percent": {"O 2p": 75, "N 2p": 23, "the rest": 2}, "shares_within_0.3_eV_of_the_conduction_band_bottom_percent": {"H 1s": 9, "O 2p": 2, "N 2p": 1, "the rest": 87}, "shares_of_the_highest_filled_state_percent": {"O 2p": 67, "N 2p": 31, "the rest": 2}, "shares_of_the_lowest_empty_state_percent": {"H 1s": 9, "O 2p": 1, "N 2p": 1, "the rest": 89}}, "structure": {"cell": {"a": 7.396, "b": 7.793, "c": 14.524}, "sites": [["Rb", "8c", 0.1294, 0.1433, 0.0831], ["N", "8c", -0.0003, 0.5083, 0.826], ["H", "8c", 0.0821, 0.5336, 0.226], ["H", "8c", 0.0835, 0.6034, 0.8024], ["S", "8c", 0.1243, 0.1552, 0.3624], ["O", "8c", 0.0067, 0.7117, 0.6145], ["O", "8c", 0.225, 0.0912, 0.4416], ["O", "8c", 0.2461, 0.207, 0.2869]], "relaxed_in": "r²SCAN", "starting_structure": "a measured one from the Crystallography Open Database"}, "ground_state": {"method": "r²SCAN", "program": "our DFT code", "energy_above_hull_meV_per_atom": 64, "magnetic_order": "none"}, "notes_on_the_results": {"notes": ["The highest energy at which Rb 4p holds most of the states is −8.04 eV, and the next band begins 0.90 eV above that.", "The rest of the states lies in shells that aren't named, such as most elements' outer s, or in no orbital, as between the atoms. At the conduction-band bottom it is so large that the named shells are a poor description. Most metals' empty p shells aren't projected on, so their neighbours' counts and shares take in part of that weight."]}, "run_times": {"this_property": ["Our DFT code, r²SCAN single point with density of states (64 atoms, 48 k-points, 224-point k-mesh for the density of states): 1.8 min on 16 vCPUs (AMD EPYC)."]}}